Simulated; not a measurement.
{"formula": "BaPdS2", "space_group": "Cmcm", "property": "point defect", "of": {"defect": "Pm on Pd's site"}, "method": {"name": "DD-RSH-CAM supercell at one k-point, with the atoms held where r²SCAN+rVV10 left them after a search in PBEsol, and corrected for its size, with the 4f electrons of Pm held in the core, as many as Pm³⁺ has", "program": "VASP 6.6.1, with our DFT code for the band gap and the permittivities, our DFT code for the step to the valence-band top, and pydefect 0.10.1 for the correction", "known_error": "This sort of defect wasn't checked systematically, but donors' levels deeper than 0.1 eV were 0.4 eV from measured ones on average, and anion vacancies' 0.2 eV; any level at which the 4f shell of Pm gains or loses an electron is missing, and so is any charge that needs one. Any check of this hybrid's levels against measurement, here or in the notes, used r²SCAN's step from the supercell's highest filled level to the valence-band top. None was repeated with the hybrid's own step, which is used here. That step is calculated in our DFT code, and is taken to be the same in VASP."}, "notes": ["Those differ slightly, which adds to the error of any difference between the runs, and can by itself fail a check.", "Only the nearest neighbours are listed, so longer bonds may be left out."], "caution": "Some of these results are doubtful; see the notes after them.", "values": {"host_band_gap_eV": 1.95, "stable_charges": [1, 0], "further_charges_may_be_stable": true, "transition_levels": [{"charges": "+1/0", "above_valence_band_eV": 1.76, "below_conduction_band_eV": 0.19}]}, "structure": {"cell": {"a": 6.782, "b": 10.663, "c": 5.6}, "sites": [["Ba", "4c", 0, 0.3496, 0.25], ["Pd", "4a", 0, 0, 0], ["S", "8g", 0.2374, 0.0965, 0.25]], "relaxed_in": "r²SCAN+rVV10", "starting_structure": "a calculated one from the Materials Project"}, "ground_state": {"method": "r²SCAN+rVV10", "program": "our DFT code", "energy_above_hull_meV_per_atom": 15, "magnetic_order": "none"}, "notes_on_the_results": {"notes": ["Charges from +1 to −1 were calculated, in a supercell of 48 atoms whose images lie 10.7 Å apart. There, at one mean-value k-point, away from Γ, VASP relaxed ten defect structures with PBEsol, and then, with r²SCAN+rVV10, the best at each charge that the defect held. A relaxation stops, often at its first step in the second functional, once it is predicted to gain under 4 meV more in the first or 8 meV in the second, and that gain is counted. One that runs out of steps may have up to 50 meV left. The size correction (after Kumagai and Oba) uses a static permittivity of 10 to 27 by axis, from our DFT code's perturbation theory with r²SCAN. That functional gives this crystal a direct gap of only 0.32 eV, so the permittivity is a rough one, from a coarse k-mesh that avoids the points of high symmetry.", "VASP then ran DD-RSH-CAM on four of the defect's structures and on the perfect cell, with the atoms held. Those are the states that were stable in r²SCAN or might become so, and the hybrid hasn't tested any other charge. The valence-band top is the perfect cell's highest level, moved by DD-RSH-CAM's own step from its k-point to the true top, and the gap of 1.9 eV is DD-RSH-CAM's by our DFT code. The step from the perfect cell's highest filled level to the valence-band top is 0.06 eV, by two DD-RSH-CAM runs in our DFT code on r²SCAN+rVV10's structures: the perfect supercell at its one k-point, and the crystal's own cell on a k-mesh. Having only one k-point shifts that level, usually downwards through the exact exchange, and counting the step from it cancels that error. DD-RSH-CAM's share of exact exchange falls from 100% at short range to 14% at long range, which is the inverse of the crystal's electronic permittivity, and is half way between at 0.4 Å. Where a band edge is made of d levels whose shell isn't full, DD-RSH-CAM's gap can be far too wide: by 1 to 3 eV in the monoxides from MnO to NiO (Liu et al., 2020, J. Phys.: Condens. Matter 32, 015502). In our tests it is 0.7 eV too wide in TiO₂, whose shell is empty, and in LiCoO₂, whose cobalt has no moment, it is 6.5 eV where HSE06 gives 4.2.", "As the Fermi level rises through the gap, the defect's charge goes from +1 to 0. (+1/0) lies 1.76 eV above the valence-band top and 0.19 eV below the conduction-band bottom. No negative state was found to be stable in the gap (but no starting structure put a second electron into the first one's distortion).", "Counting from the valence-band top, the study from r²SCAN+rVV10's energies, in HSE06's gap of 1.2 eV, has (+1/0) at 1.16 eV. That puts (+1/0) 0.03 eV below HSE06's conduction-band bottom. That study's energy at a charge of 0 isn't plain r²SCAN's, whose self-interaction tends to spread a carrier. The trapped electron's energy is taken from its orbital, as calculated in the same structure without that carrier. Not all of that study's levels are settled.", "At a charge of +1, it has 4 S at 2.66 to 2.78 Å and 2 Pd at 2.74 to 3.11 Å, where Pd had 4 S at 2.37 Å and 2 Pd at 2.80 Å, and lies 1.0 Å off the site. At a charge of 0, with one unpaired electron and 63% of the atoms' spin on one Pd, it has 4 S at 2.65 to 2.75 Å and 2 Pd at 2.79 to 2.84 Å, where Pd had 4 S at 2.37 Å and 2 Pd at 2.80 Å, and lies 0.3 Å off the site.", "The 4f electrons of Pm are held in the core, so any band edge, level or trapping that they would bring is left out. Not every starting structure settled in the search for a distortion that traps an electron at a charge of +1, so a lower state at a charge of 0 may have been missed. At a charge of −1 the extra electrons spread widely from each of the search's usual starting structures that settled in PBEsol, whose conduction band lies too low. So three distorted starting structures were relaxed again at a k-point where that band lies 0.19 eV higher. None gave a settled structure with those electrons localised in the gap. A DX centre isn't ruled out.", "The remaining notes are on the crystal's structure and ground state.", "In r²SCAN+rVV10, a gap as narrow as this crystal's is often half the real one, or less."]}, "run_times": {"this_property": ["Our DFT code, r²SCAN DFPT permittivity and Born charges with their ground state (8 atoms, 192 k-points, further k-points of its own for the field's response): 39 s on 16 vCPUs (AMD EPYC).", "Our DFT code, RPA@r²SCAN dielectric matrix at one q-point with its ground state (8 atoms, 4 k-points, 845 empty bands, 150 eV screening cutoff): 18 s on 16 vCPUs (AMD EPYC).", "Our DFT code, DD-RSH-CAM single point (8 atoms, 105 k-points): 77 s on 16 vCPUs (AMD EPYC).", "Our DFT code, DD-RSH-CAM's screened stand-in single point with band energies, 2 runs (8 atoms, 105 k-points, bands at 1 k-point): 1.8 to 2.1 min each on 16 vCPUs (AMD EPYC).", "Our DFT code, r²SCAN single point, 2 runs (8 atoms): 9 s (48 k-points) and 11 s (192 k-points) on 4 vCPUs (AMD EPYC).", "Our DFT code, r²SCAN single point with band energies, 3 runs (8 atoms): from 6 s (105 k-points, bands at 4 k-points) to 20 s (120 k-points, bands at 108 k-points) on 4 vCPUs (AMD EPYC), summing to 37 s.", "Our DFT code, HSE06 single point with band energies (8 atoms, 105 k-points, bands at 1 k-point): 78 s on 16 vCPUs (AMD EPYC).", "Our DFT code, r²SCAN DFPT permittivity and Born charges with their ground state (8 atoms, 48 k-points): 3.3 min on 4 vCPUs (AMD EPYC).", "Our DFT code, r²SCAN DFPT Γ-point phonons with their ground state (8 atoms, 48 k-points): 5.0 min on 16 vCPUs (AMD EPYC).", "pydefect, finite-size charge corrections, 16 runs: 2 to 4 s each on 4 vCPUs, summing to 39 s.", "Our DFT code, DD-RSH-CAM single point of the perfect supercell for the step to the valence-band top (48 atoms, 1 k-point): 96 s on 16 vCPUs (Intel Xeon).", "Our DFT code, DD-RSH-CAM single point with band edges for the step to the valence-band top (8 atoms, 125 k-points): 82 s on 16 vCPUs (Intel Xeon).", "Its runs, timed or not, include those on the perfect crystal, and the semilocal search for the defect's structures."]}}